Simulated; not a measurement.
{"formula": "Li2CaCeBr8", "space_group": "P-1", "property": "Bader charges", "method": {"name": "r²SCAN+rVV10, with Bader's analysis of the density", "program": "our DFT code", "known_error": "In our tests on over 100 crystals, our DFT code's and VASP's mean charges of an element differed by 0.01 e in the median, and by about 0.3 e at most, in perchlorates, where our DFT code's match a calculation with all the electrons."}, "notes": ["Sites are numbered by element in the order of the structure's list, and are given only where an element's atoms differ by 0.05 e or more.", "A Bader charge is not an oxidation state: in a salt it's usually smaller, and in an alloy it also counts how the atoms share the space.", "Our own script averages the atoms' charges, and gives any maximum of the density on a bond between two like atoms of a non-metal or metalloid to those atoms.", "The remaining notes are on the crystal's structure and ground state.", "r²SCAN leaves the 4f electron of trivalent Ce at the Fermi level, which can make an insulator a metal. A partly filled 4f shell has several states in r²SCAN, and a calculation can end in one that is up to 0.1 eV per atom above the lowest.", "The gap of a halide in r²SCAN+rVV10 is typically 25 to 35% too narrow, by our tests."], "caution": "The crystal's structure or ground state is in some doubt; see the notes after the results.", "structure": {"cell": {"a": 6.782, "b": 6.847, "c": 8.523, "alpha": 73.05, "beta": 89.74, "gamma": 77.74}, "sites": [["Li", "2i", 0.4532, 0.3535, 0.1729], ["Ca", "1a", 0, 0, 0], ["Ce", "1b", 0, 0, 0.5], ["Br", "2i", 0.0982, 0.2613, 0.1954], ["Br", "2i", 0.1205, 0.2339, 0.684], ["Br", "2i", 0.3818, 0.7515, 0.5407], ["Br", "2i", 0.395, 0.7431, 0.0672]], "relaxed_in": "r²SCAN+rVV10", "starting_structure": "a calculated one from the Alexandria database"}, "values": {"mean_charges_e": {"Li": 0.9, "Ca": 1.57, "Ce": 2.06, "Br": -0.68}, "charges_of_unlike_sites_e": {"Br1": -0.69, "Br2": -0.6, "Br3": -0.59, "Br4": -0.83}, "mean_basin_volumes_Å3": {"Li": 3.9, "Ca": 13.9, "Ce": 18.8, "Br": 41.0}}, "ground_state": {"method": "r²SCAN+rVV10", "program": "our DFT code", "energy_above_hull_meV_per_atom": 39, "magnetic_order": "none"}, "notes_on_the_results": {"notes": ["The remaining notes are on the crystal's structure and ground state.", "Its Ce comes out tetravalent, with no moment, which is doubtful in a compound without N, O, F or Cl: in our tests Ce was trivalent in all 30 such compounds that had a gap and a measured structure, though most of their formulas ask for that. So the real crystal, if it exists, may have moments on Ce, and then a narrower gap or none, whatever the method's usual error."]}, "run_times": {"this_property": ["Our DFT code, r²SCAN+rVV10 single point with Bader charges (12 atoms, 120 k-points): 53 s on 16 vCPUs (Intel Xeon)."]}}